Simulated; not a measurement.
{"property": "core-level binding energies and their shifts (XPS)", "surface": "α-cristobalite SiO₂(101) with 4.9 NH₂ per nm²", "species": "O3 (ozone), after a reaction on the surface. It is split into H2NO (with NH2 from the slab, with no bond to the surface) and O2 (bonded to the surface's Si). Within the adsorbate 1 O–O bond opened. Within the slab 1 Si–N bond opened.", "structure_from": "r²SCAN+rVV10 in our DFT code relaxed it, after a search with a learned potential. That search was for the whole adsorbate and met this product on the way, so other products may lie lower, and the barrier to it wasn't calculated. In that functional it lies at -1.33 eV from the clean slab and the free adsorbate.", "series": ["Core levels of the products of the adsorption of oxidants on α-cristobalite SiO₂(101) with 4.9 NH₂ per nm², changing the oxidant", "Core levels of the products of the adsorption of O3 on α-cristobalite SiO₂(101), changing how the surface is ended"], "slab": "The slab was cut from the bulk crystal, with two sheets of tetrahedra. Its lowest layers are held at the bulk's places, and their cut bonds are capped with H. Its top was annealed with the learned potential PET-MAD-S 1.6, and r²SCAN+rVV10 then chose among several forms. Here its cell has 59 O, 32 Si, 24 H and 8 N in all, on 1.63 nm², which makes 0.61 of the added species per nm². Its top sheet keeps the crystal's tilts. In r²SCAN+rVV10 another pattern of tilts is lower, by 9 meV for each NH₂. The clean face is metastable, as a rearranged form of a slab of 120 atoms lies about 0.1 eV lower in r²SCAN+rVV10.", "definition": "A binding energy is the energy that takes one electron out of that atom's core shell, with the other electrons relaxed and the nuclei held, as in the main line of an X-ray photoelectron spectrum (XPS). It counts from the clean face's vacuum level, with the substrate's own lines held where they are on the clean face, as spectra are aligned in practice. A measured spectrum counts from the sample's Fermi level, and so lies several eV lower, so it's the distances between the lines here, the substrate's included, that compare with one. A shift is this line less the other, so that a positive one is a higher binding energy. Its initial-state part is the change in the depth of the shell's Kohn–Sham level without a hole, and its final-state part is the rest, which is negative where the hole is better screened. Satellites, multiplets and vibrations are left out.", "method": "Plane-wave PAW DFT in VASP 6.6.1, in r²SCAN, HSE06 and PBEsol, all on that one structure, with a cutoff of 450 eV, real-space projectors, Gaussian smearing of 0.05 eV, the Γ point, and the Coulomb kernel cut off across the vacuum. The PAW files are O, Si_GW, H and N_GW. Each energy is the difference of two self-consistent total energies, with and without the hole (ΔSCF). The hole is spherical and has no spin, and the rest of the core is frozen. The runs have no spin. The electron leaves the slab. Our own classical correction turns the thin slab, with a hole in every cell, into a thick solid with one hole. It treats the hole as a charge in a layered dielectric (after Komsa and Pasquarello, Phys. Rev. Lett. 110, 095505, 2013), whose permittivity is the slab's own answer to a field in r²SCAN. With a hole the bands' fillings are held, with few or no empty bands, so VASP's warnings of too few bands and of their order are expected. The energy is minimised until a step gains under 3 meV, or for at most 16 steps (twice, if those still gain over 30), in PBEsol from the ground state's orbitals, and then in each other functional from the last one's. That aims at the state which grows out of the ground state, though where the hole pulls an empty level down, electrons can drift into it. Charges are Bader's, from critic2, and count the hole's own. They're only a rough guide to a shift, since a hole makes its atom's basin swell, and the border between two atoms of one element moves easily. So a species' gain of Bader electrons overstates what the hole draws from the slab, most of all where its atom is bonded to the surface. A bond here is a distance within about 0.4 Å of the sum of two covalent radii.", "scale": "The calculation gives only differences, so each functional is made to match one measured line of each element, which no shift depends on: O 1s at 539.9 eV in H2O gas (as given by Ozaki et al., 2016); Si 2p3/2 at 107.1 eV in SiH4 gas (our estimate from the 107.3 eV that Ozaki et al., 2016 give for Si 2p, which we take for the doublet's centre); N 1s at 405.52 eV in NH3 gas (as given by Jana and Herbert, 2023).", "known_errors": "Our lab check was on OH, water and small molecules on oxides, half of them on TiO₂. r²SCAN missed 14 measured shifts between two lines of one element in one sample by 0.30 eV on average, or 11% of their mean size (HSE06 by 0.31 eV and PBEsol by 0.29 eV), and by 1.1 at most, and had the right sign in 14 of the 14 of 0.2 eV or more. It missed 4 distances between lines of unlike elements by 0.34 eV on average, or 0.16% (HSE06 by 0.26 eV and PBEsol by 0.53 eV), and by 0.5 at most. That met our own marks. It had no case like this one, with such a species on this sort of substrate, so these values' errors may be larger. On the molecules by which we chose the PAW files, r²SCAN's shifts differed on average from those of all-electron PySCF, whose whole core relaxes, by 0.03 eV for O (2%; 8 molecules; 0.05 eV in the final-state part alone), 0.18 eV for Si (7%; 6 molecules; 0.11 eV in the final-state part alone) and 0.04 eV for N (1%; 8 molecules; 0.02 eV in the final-state part alone). In tests on a few insulators and semiconductors, a line moved by 0.03 eV on average and 0.16 at most with the holes twice as far apart, at the same coverage (21 holes, in PBEsol); by 0.03 eV on average and 0.10 at most with a thicker slab (9 holes, in PBEsol); by 0.01 eV on average and 0.08 at most with a finer k-mesh (15 holes, in PBEsol); by 0.03 eV on average and 0.13 at most with a cutoff of 600 eV and exact projectors (9 holes, in r²SCAN). Between our thin slabs of one compound, the distance of the substrate's own lines from each other varies by up to about 0.4 eV (0.7 in SrTiO₃). No shift of a surface species from a free molecule was checked against measurements, and such a one also has the error of the face's vacuum level. The lines are for this coverage, and include the field of the species in the other cells. In three PBEsol tests outside metals, a quarter of the coverage moved a line by 0.14 to 0.37 eV, or 14 to 27% of the species' change to the vacuum level. A line also depends on its structure: bonds 0.02 Å shorter moved one molecule's Hf 4f by 0.22 eV.", "substrate": {"about": "Its own lines are of a hole on one atom near the clean slab's middle, which is only 4 Å under its outermost atoms, moved by their initial-state shifts to the mean of that element's atoms there.", "binding_energy_eV": {"Si 2p3/2": {"r²SCAN": 107.02, "HSE06": 107.04, "PBEsol": 106.8}, "O 1s": {"r²SCAN": 536.35, "HSE06": 536.3, "PBEsol": 536.35}}, "electronic_permittivity_in_the_slab's_middle_in_r²SCAN": 2.2, "change_of_the_vacuum_level_from_the_clean_face's_in_r²SCAN_eV": 0.73}, "lines": [{"line": "O 1s", "atom": "O1", "which_is": "O in O2, bonded to O, and to Si of the surface", "atoms_like_it_with_itself": 1, "bond_lengths_ang": {"O": [1.42], "surface Si": [1.66]}, "height_over_the_clean_face's_outermost_heavy_atom_ang": -0.1, "binding_energy_eV": {"r²SCAN": 537.15, "HSE06": 537.13, "PBEsol": 537.23}, "shifts": [{"from": "the substrate's own line", "eV": {"r²SCAN": 0.8, "HSE06": 0.83, "PBEsol": 0.87}, "initial-state_part_in_r²SCAN_eV": 1.41, "final-state_part_in_r²SCAN_eV": -0.61}, {"from": "free O3's O bonded to O", "eV": {"r²SCAN": -4.6, "HSE06": -4.63, "PBEsol": -4.55}, "initial-state_part_in_r²SCAN_eV": -2.75, "final-state_part_in_r²SCAN_eV": -1.85}], "in_r²SCAN": {"bader_charge_without_and_with_the_hole_e": [-0.83, -0.48], "species'_gain_of_bader_electrons_with_the_hole": 0.38, "correction_for_the_hole's_images_already_included_eV": 2.04}}, {"line": "O 1s", "atom": "O2", "which_is": "O, bonded to N of the surface", "atoms_like_it_with_itself": 1, "bond_lengths_ang": {"surface N": [1.28]}, "height_over_the_clean_face's_outermost_heavy_atom_ang": 1.3, "doubt": "Its energy was slow to settle, probably as electrons drifted into a level that the hole pulls down. So every functional's value may include some or all of that transfer, and a measured line may be split, or lie higher. ", "binding_energy_eV": {"r²SCAN": 537.65, "HSE06": 538.01, "PBEsol": 537.71}, "shifts": [{"from": "the substrate's own line", "eV": {"r²SCAN": 1.3, "HSE06": 1.71, "PBEsol": 1.36}, "initial-state_part_in_r²SCAN_eV": 2.27, "final-state_part_in_r²SCAN_eV": -0.97}, {"from": "free O3's O bonded to O", "eV": {"r²SCAN": -4.1, "HSE06": -3.75, "PBEsol": -4.06}, "initial-state_part_in_r²SCAN_eV": -1.89, "final-state_part_in_r²SCAN_eV": -2.21}], "in_r²SCAN": {"bader_charge_without_and_with_the_hole_e": [-0.31, -0.25], "species'_gain_of_bader_electrons_with_the_hole": 0.67, "correction_for_the_hole's_images_already_included_eV": 2.06}}, {"line": "O 1s", "atom": "O3", "which_is": "O in O2, bonded to O", "atoms_like_it_with_itself": 1, "bond_lengths_ang": {"O": [1.42]}, "hydrogen_bonds": ["accepted from N, 2.01 Å from the H"], "height_over_the_clean_face's_outermost_heavy_atom_ang": 0.8, "doubt": "Its energy was slow to settle, probably as electrons drifted into a level that the hole pulls down. So every functional's value may include some or all of that transfer, and a measured line may be split, or lie higher. ", "binding_energy_eV": {"r²SCAN": 536.66, "HSE06": 536.68, "PBEsol": 536.79}, "shifts": [{"from": "the substrate's own line", "eV": {"r²SCAN": 0.3, "HSE06": 0.38, "PBEsol": 0.44}, "initial-state_part_in_r²SCAN_eV": 1.72, "final-state_part_in_r²SCAN_eV": -1.42}, {"from": "free O3's O bonded to O", "eV": {"r²SCAN": -5.09, "HSE06": -5.08, "PBEsol": -4.98}, "initial-state_part_in_r²SCAN_eV": -2.44, "final-state_part_in_r²SCAN_eV": -2.65}], "in_r²SCAN": {"bader_charge_without_and_with_the_hole_e": [-0.21, -0.13], "species'_gain_of_bader_electrons_with_the_hole": 0.51, "correction_for_the_hole's_images_already_included_eV": 2.07}}, {"line": "Si 2p3/2", "atom": "Si4", "which_is": "surface Si bonded to 3 O, and to O of the species", "atoms_like_it_with_itself": 1, "bond_lengths_ang": {"O": [1.61, 1.61, 1.61], "species O": [1.66]}, "height_over_the_clean_face's_outermost_heavy_atom_ang": -1.6, "binding_energy_eV": {"r²SCAN": 107.09, "HSE06": 107.12, "PBEsol": 106.87}, "shifts": [{"from": "the substrate's own line", "eV": {"r²SCAN": 0.07, "HSE06": 0.08, "PBEsol": 0.08}, "initial-state_part_in_r²SCAN_eV": 0.15, "final-state_part_in_r²SCAN_eV": -0.08}], "in_r²SCAN": {"bader_charge_without_and_with_the_hole_e": [3.21, 3.46], "correction_for_the_hole's_images_already_included_eV": 1.94}}, {"line": "N 1s", "atom": "N5", "which_is": "surface N bonded to 2 H, and to O of the species", "atoms_like_it_with_itself": 1, "bond_lengths_ang": {"H": [1.02, 1.03], "species O": [1.28]}, "hydrogen_bonds": ["donated to N, 2.11 Å from the H"], "height_over_the_clean_face's_outermost_heavy_atom_ang": 0.7, "binding_energy_eV": {"r²SCAN": 405.06, "HSE06": 405.11, "PBEsol": 404.98}, "in_r²SCAN": {"bader_charge_without_and_with_the_hole_e": [-0.45, -0.71], "correction_for_the_hole's_images_already_included_eV": 2.07}}], "agreement_of_the_functionals": {"shifts_whose_sign_they_agree_on": 6, "shifts_whose_sign_they_disagree_on": 0, "other_shifts_within_0.1_eV_of_zero_in_one_or_more": 1, "their_mean_span": "0.17 eV, or 7% of the shifts' mean size"}, "clean_face's_top_atoms'_binding_energies_in_r²SCAN_eV": ["N bonded to 2 H and Si, 0.0 Å deep: 403.10", "Si bonded to 3 O and N, 1.5 Å deep: 106.83", "O bonded to 2 Si, 1.4 Å deep: 536.55", "Si bonded to 4 O, 2.4 Å deep: 107.11", "N bonded to 2 H and Si, 0.4 Å deep: 403.08", "Si bonded to 3 O and N, 1.9 Å deep: 106.82", "O bonded to 2 Si, 1.9 Å deep: 536.37", "Si bonded to 4 O, 3.0 Å deep: 106.97"], "structure": {"about": "In Å, with z along the outward normal. The atoms with lines are numbered, and the rest of the species and the slab's nearest atoms follow.", "cell_ang": [[12.857, 0.0, 0.0], [-2.052, 12.692, 0.0], [0.0, 0.0, 20.0]], "atoms": ["O1 0.00 0.00 0.00", "O2 -0.30 2.15 1.43", "O3 -0.93 0.65 0.85", "Si4 0.18 0.76 -1.47", "N5 -0.74 3.15 0.74", "H -0.29 3.29 -0.17", "H -1.75 3.30 0.75", "O 0.40 -0.41 -2.54", "O -1.15 1.60 -1.83", "O 1.43 1.78 -1.38", "H -2.70 0.09 0.07", "H 0.01 -2.50 -0.10", "Si -2.34 1.56 -2.93", "Si 2.47 2.52 -2.38", "N -3.61 -0.18 -0.31", "Si 1.42 -1.61 -2.91", "N -3.75 3.15 0.09", "O -2.27 4.86 -1.38", "O 1.89 2.33 -3.88", "O 2.60 -1.57 -1.82", "H 1.63 5.55 0.53", "H -3.91 2.14 0.03", "N 0.27 -3.46 -0.26", "H -4.17 -0.60 0.43"]}, "run_times": ["the ground state of a slab in VASP, in PBEsol and then r²SCAN and then HSE06, with its answer to a field (123 atoms): 1,119 s on 16 vCPUs (AMD EPYC).", "a core hole of a slab in VASP, in PBEsol and then r²SCAN and then HSE06, 5 runs (123 atoms): 665 to 1,058 s each on 16 vCPUs (AMD EPYC, Intel Xeon)."]}